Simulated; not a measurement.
{"formula": "Hg3HfO2F6", "space_group": "R-3m", "property": "effective masses", "method": {"name": "r²SCAN+rVV10 without spin–orbit coupling or phonons, as the bare bands' conductivity masses, averaged over each edge's carriers at 300 K", "program": "The DFT code and BoltzTraP2 26.3.1"}, "notes": ["A carrier's mass is the harmonic mean over directions.", "The distance to the next band is the least at one k-point, among the states within 0.1 eV of the edge.", "Spin–orbit coupling on its heavy atoms can change the masses markedly.", "Values are capped at 50 mₑ. A heavier mass is only rough, and the interpolation's noise can make it far too light.", "Coordinates of k are in the reciprocal axes of the conventional cell.", "The remaining notes are on the crystal's structure and ground state.", "The gap of a halide in r²SCAN+rVV10 is typically 25 to 35% too narrow, by our tests."], "caution": "Some of these results are doubtful; see the notes after them.", "values": {"electron_mass_mₑ": 0.36, "electron_masses_by_direction_mₑ": {"in the ab plane": 0.3, "along c": 0.67}, "electron_density_of_states_mass_mₑ": 0.38, "effective_density_of_conduction_states_at_300_K_per_cm3": 5.9e+18, "conduction_bottom_at": "Γ", "distance_to_the_next_conduction_band_eV": 4.27, "hole_mass_mₑ": 2.5, "hole_masses_by_direction_mₑ": {"in the ab plane": 1.7, "along c": "over 50"}, "hole_density_of_states_mass_mₑ": 6.5, "effective_density_of_valence_states_at_300_K_per_cm3": 4.2e+20, "valence_top_at": "near k = (0, 0, 0.81)", "distance_to_the_next_valence_band_eV": 0.78}, "structure": {"cell": {"a": 7.277, "c": 11.59}, "sites": [["Hg", "9d", 0.5, 0, 0.5], ["Hf", "3b", 0, 0, 0.5], ["O", "6c", 0, 0, 0.1777], ["F", "18h", 0.1288, 0.8712, 0.6001]], "relaxed_in": "r²SCAN+rVV10", "starting_structure": "a calculated one, made by putting other elements into a structure from the Materials Project or the Crystallography Open Database and relaxing it with the learned potential PET-OMat"}, "ground_state": {"method": "r²SCAN+rVV10", "program": "dft", "energy_above_hull_meV_per_atom": 16, "magnetic_order": "none"}, "notes_on_the_results": {"notes": ["The valence band comes within 0.02 eV of its top at Γ too.", "Holes, whose edge lies at a point near k = (0, 0, 0.81): 1.66 mₑ in the ab plane and 380 along c, with a harmonic mean of 2.48. Their band comes within 0.02 eV of that edge at Γ, where the gap counts as direct. Their density-of-states mass, with all bands and valleys, is 6.51 mₑ. At the edge's own wavevector, the next band lies 1.05 eV lower. Among the states within 0.1 eV of the edge, that vertical distance falls to about 0.78 eV.", "The gap of these bands, 1.14 eV, is well under HSE06's with spin–orbit coupling, 2.43, so a light band's mass is probably too light.", "The remaining notes are on the crystal's structure and ground state.", "The crystal lies 16 meV per atom above another structure of this formula, one built by analogy with a form of Hg₃TiO₂F₆, in space group P-3m1."], "on_the_method": {"known_error": "These bands' gap is far from HSE06's, which our tests don't cover, and a light band's mass can then be off by a factor of two or more."}}, "run_times": {"this_property": ["r²SCAN+rVV10 single point with band energies, 3 runs (12 atoms, 50 k-points): from 4 s (bands at 1 k-point) to 11 s (bands at 50 k-points) on 4 vCPUs (AMD EPYC), summing to 23 s.", "r²SCAN+rVV10 single point with band energies, 4 runs (12 atoms, 50 k-points): from 11 s (bands at 93 k-points) to 17 s (bands at 320 k-points) on 16 vCPUs (AMD EPYC), summing to 52 s.", "BoltzTraP2, band interpolation and Boltzmann transport (12 atoms, 2 bands, 394 irreducible k-points): 22 s on 4 vCPUs (AMD EPYC).", "Together these used 17 vCPU-minutes."]}}